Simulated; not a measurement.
{"what": "The passage of one Cu atom through monolayer 1T-ZrS₂ with no defect.", "series": ["Metals through monolayer 1T-ZrS₂ with no defect (the metal changes)", "Cu through openings in monolayer 1T-ZrS₂ (the opening changes)", "Cu through sheets with no defect (the sheet changes)"], "method": "Plane-wave PAW DFT in our DFT code, with a smooth cutoff about 450 eV, Gaussian smearing of 0.01 eV, a dipole correction and a search for lower electronic states at each minimum and top. Structures, and every value that names no other method, are from r²SCAN+rVV10 on Γ alone, at its own lattice constant. The values of HSE06+rVV10, rev-vdW-DF2, RPBE are single points at those structures, and not their own minima or saddles. HSE06's rVV10 has our DFT code's own fitted damping. RPBE has no dispersion. Each value under energies includes the change that r²SCAN+rVV10 gave on a Γ-centred 3×3 k-mesh. The periodic cell is neutral, with one guest, and the sheet free-standing, with no substrate, metal film or field. Energies are static, with no zero-point or thermal terms, and with collinear spin and no spin–orbit coupling.", "search": "The learned potential PET-MAD-S 1.6 proposed the structures: it dropped the atom on up to ten spots of each face (or of one, where they're alike) and put it at 16 random places in the sheet, all within 2.4 Å of the cell's middle, and relaxed 12 ways through, of which 1 had its minima relaxed in DFT. The minima and tops given here were then relaxed in r²SCAN+rVV10, with every atom free and the cell fixed, the tops by a climbing elastic band. The atom was also dropped on any of the usual sites that those lacked in r²SCAN+rVV10 itself. The path is the lowest over all those hops, which may be joined through copies by symmetry. Hops that looked far lower than the highest weren't climbed. No path was tried on which the atom stays behind in place of one of the sheet's, so a lower route may exist.", "lab_check": "The barriers are unchecked, as we found no measured one for a metal's passage through a known opening. Against related measurements, mostly on supported sheets or bulk crystals, r²SCAN+rVV10 missed two of our marks. Taking a top under the free atom's energy plus 0.3 eV as passable, it gave 4 of 5 reported outcomes (3 of them inferred with DFT's help), but not the only one that was blocked, Au at bilayer silica. For K on graphene it gave a binding 46% (0.46 eV) stronger, and a height just over 7% lower, than those on graphite, against marks of 25% and 7%. It met our marks on 6 bond lengths in graphene's holes (1.2% off on average; 4 are EXAFS fits of N-doped carbon powders) and on adatoms' sites and magnetism (5 of 6 right, but not Co's site).", "known_errors": "The search can miss a lower path or minimum. A second one, with other random starts and twice the effort, moved 5 of 58 random cases' barriers by over 0.1 eV: one down by 0.4 eV (53%), and four up by 8 to 14%. Another learned potential led DFT to a barrier over 0.1 eV lower in 2 of 27 (by 4 to 5%), and to such a deeper minimum in 1 of 28 (by 7% of its binding). Cells about twice as large moved 10 barriers by 0.05 eV on average (1.5% of their mean, but 45% of the smallest), and their binding energies by up to 7%, though the cases that depend most on the k-mesh weren't among them. In 4 cases VASP, on the same structures, differed by up to 0.02 eV in the barrier (at most 8%) and up to 0.13 eV in the binding energy (29% of that one).", "definitions": "A minimum counts if the guest has pulled none of the sheet's atoms from its place, or else only where no other was found. A landing is the lowest such one that an atom dropped from that side relaxed into, which can lie within the sheet, or at which the proposed paths stopped at over 1.9 Å from the middle on that side, if the way from there has the same top. A barrier is the path's top over that landing, so it leaves out the energy to get away again afterwards. The binding energy is the free atom's and the empty sheet's, less that of the deepest minimum that counts, which needn't lie on the path. A height is over the sheet's middle plane, as that lies about the atom. The solid metal is fcc Cu.", "doubts": ["Some of these results are doubtful; see the notes after them."], "empty_sheet": {"cell": "Zr16S32", "unstrained_lattice_constant_A": 3.678, "faces_are_alike": true, "widest_straight_channel_radius_to_the_nuclei_A": 1.21, "cell_moment_muB": {"r²SCAN+rVV10": 0.0, "HSE06+rVV10": 0.0, "rev-vdW-DF2": 0.0, "RPBE": 0.0}, "highest_filled_and_lowest_empty_level_from_the_upper_vacuum_eV": {"r²SCAN+rVV10": [-6.78, -5.27], "HSE06+rVV10": [-7.12, -5.12]}}, "free_atom_moment_muB": {"r²SCAN+rVV10": 1.0, "HSE06+rVV10": 1.0, "rev-vdW-DF2": 1.0, "RPBE": 1.0}, "energies": {"barrier_from_above_eV": {"r²SCAN+rVV10": 2.6, "HSE06+rVV10": 2.57, "rev-vdW-DF2": 2.32, "RPBE": 2.38}, "binding_energy_eV": {"r²SCAN+rVV10": 3.25, "HSE06+rVV10": 2.7, "rev-vdW-DF2": 2.86, "RPBE": 2.33}, "top_over_the_free_atom_eV": {"r²SCAN+rVV10": -0.65, "HSE06+rVV10": -0.13, "rev-vdW-DF2": -0.54, "RPBE": 0.05}, "deepest_minimum_over_the_solid_metal_eV": {"r²SCAN+rVV10": 0.88}, "top_over_the_solid_metal_eV": {"r²SCAN+rVV10": 3.49}}, "agreement": {"barrier_from_above": "The 4 functionals span 0.28 eV (11% of r²SCAN+rVV10's value), and agree on the sign.", "binding_energy": "The 4 functionals span 0.92 eV (28% of r²SCAN+rVV10's value), and agree on the sign.", "top_over_the_free_atom": "The 4 functionals span 0.70 eV (108% of r²SCAN+rVV10's value), and differ in sign."}, "rates": {"about": "log₁₀ of the passages a second of an atom at the upper landing, by Arrhenius's law with an assumed, and not calculated, attempt frequency of 10¹³ per second. It leaves out getting away on the far side, and the atom's leaving by easier ways.", "at_100_C": {"r²SCAN+rVV10": -22.1, "HSE06+rVV10": -21.7, "rev-vdW-DF2": -18.3, "RPBE": -19.1, "spread_in_decades": 3.8}, "at_400_C": {"r²SCAN+rVV10": -6.5, "HSE06+rVV10": -6.2, "rev-vdW-DF2": -4.4, "RPBE": -4.8, "spread_in_decades": 2.1}}, "landing_from_above": {"height_A": 1.91, "nearest_neighbours_A": {"S": [2.2, 2.2, 2.2], "Zr": [2.93, 2.93, 2.93]}, "guest_hirshfeld_moment_muB": 0.01, "guest_bader_charge_e": 0.48, "largest_move_of_a_sheet_atom_A": 0.09, "cell_moment_muB": {"r²SCAN+rVV10": 1.0, "HSE06+rVV10": 1.0, "rev-vdW-DF2": 1.0, "RPBE": 1.0}, "about_the_moments": "On the finer k-mesh r²SCAN+rVV10 gives the cell 0.78 μB, so these moments, and the splitting of any levels, come partly from the coarser one.", "highest_filled_and_lowest_empty_level_from_the_upper_vacuum_eV": {"r²SCAN+rVV10": [-5.26, -5.13], "HSE06+rVV10": [-5.29, -4.98]}}, "top_of_the_path": {"height_A": -0.35, "nearest_neighbours_A": {"S": [2.13, 2.39, 2.39], "Zr": [2.49, 2.67, 2.67]}, "guest_hirshfeld_moment_muB": 0.01, "guest_bader_charge_e": 0.31, "sheet_bonds_opened": ["S–Zr from 2.57 to 4.57 Å"], "largest_move_of_a_sheet_atom_A": 1.07, "cell_moment_muB": {"r²SCAN+rVV10": 1.0, "HSE06+rVV10": 1.0, "rev-vdW-DF2": 1.0, "RPBE": 1.0}, "about_the_moments": "On the finer k-mesh r²SCAN+rVV10 gives the cell 0.77 μB, so these moments, and the splitting of any levels, come partly from the coarser one.", "highest_filled_and_lowest_empty_level_from_the_upper_vacuum_eV": {"r²SCAN+rVV10": [-5.29, -5.15], "HSE06+rVV10": [-5.32, -5.0]}, "energy_of_bending_the_sheet_alone_eV": 2.41}, "path": {"about": "From above to below, in r²SCAN+rVV10, without the finer mesh. Energies count from the landing from above, and the images' include the smearing's entropy.", "steps": [{"minimum_eV": 0.0, "height_A": 1.91, "nearest_neighbours_A": {"S": [2.2, 2.2, 2.2], "Zr": [2.93, 2.93, 2.93]}}, {"hop": "climbed", "top_eV": 2.33, "images_height_A": [1.91, 1.74, 1.03, -0.35, -1.22, -2.05, -2.47, -2.34, -1.91], "images_eV": [0.0, 0.2, 1.19, 2.33, 1.54, 0.68, 0.37, 0.55, 0.0], "images_cell_moment_muB": [1.0, 1.0, 1.0, 1.0, 1.0, 1.0, 1.0, 1.0, 1.0], "its_dips_relaxed": [{"minimum_eV": 0.37, "height_A": -2.47, "nearest_neighbours_A": {"S": [2.23, 2.24, 2.24], "Zr": [2.65]}}]}, {"minimum_eV": 0.0, "height_A": -1.91, "nearest_neighbours_A": {"S": [2.2, 2.2, 2.2], "Zr": [2.93, 2.93, 2.93]}}]}, "structures": {"about": "Cartesian positions in Å, from r²SCAN+rVV10, of the guest and of 24 of the sheet's atoms about its way.", "cell": [[14.714, 0.0, 0.0], [-7.357, 12.742, 0.0], [0.0, 0.0, 17.0]], "empty": ["Zr -0.92 1.59 0.00", "S 0.92 0.53 1.44", "S -0.92 -0.53 -1.44", "S -0.92 3.72 1.44", "S -2.76 2.65 -1.44", "Zr 2.76 -4.78 0.00", "Zr 0.92 -1.59 0.00", "S 2.76 -2.65 1.44", "S 0.92 -3.72 -1.44", "Zr 2.76 1.59 0.00", "S 4.60 0.53 1.44", "S 2.76 -0.53 -1.44", "Zr 0.92 4.78 0.00", "S 2.76 3.72 1.44", "S 0.92 2.65 -1.44", "Zr 4.60 -1.59 0.00", "S -4.60 -2.65 1.44", "Zr -4.60 1.59 0.00", "S -2.76 0.53 1.44", "S -4.60 -0.53 -1.44", "Zr -0.92 -4.78 0.00", "Zr -2.76 -1.59 0.00", "S -0.92 -2.65 1.44", "S -2.76 -3.72 -1.44"], "landing_from_above": ["Cu -0.92 -0.53 1.89", "Zr -0.92 1.64 -0.07", "S 0.95 0.55 1.49", "S -0.92 -0.53 -1.46", "S -0.92 3.70 1.44", "S -2.78 2.66 -1.45", "Zr 2.77 -4.79 0.00", "Zr 0.96 -1.62 -0.07", "S 2.74 -2.64 1.44", "S 0.92 -3.73 -1.45", "Zr 2.78 1.60 0.00", "S 4.59 0.52 1.45", "S 2.77 -0.52 -1.45", "Zr 0.92 4.79 0.00", "S 2.75 3.71 1.45", "S 0.94 2.66 -1.45", "Zr 4.61 -1.60 0.00", "S -4.58 -2.64 1.44", "Zr -4.63 1.61 0.00", "S -2.79 0.55 1.49", "S -4.61 -0.52 -1.45", "Zr -0.92 -4.81 -0.01", "Zr -2.80 -1.62 -0.07", "S -0.92 -2.69 1.49", "S -2.75 -3.73 -1.45"], "top_of_the_path": ["Cu -0.34 -0.86 -0.49", "Zr -1.10 1.70 -0.47", "S 0.68 0.49 1.20", "S -1.51 -0.19 -2.15", "S -0.93 3.63 1.28", "S -2.99 2.84 -1.64", "Zr 2.89 -4.95 0.23", "Zr 1.47 -1.91 0.86", "S 3.24 -2.93 2.05", "S 1.14 -3.56 -1.04", "Zr 2.75 1.57 -0.01", "S 4.56 0.58 1.56", "S 2.73 -0.80 -1.04", "Zr 0.92 4.76 -0.12", "S 2.71 3.68 1.41", "S 1.01 2.63 -1.57", "Zr 4.81 -1.62 0.23", "S -4.52 -2.60 1.28", "Zr -4.70 1.65 -0.07", "S -2.77 0.53 1.12", "S -4.88 -0.42 -1.64", "Zr -0.90 -4.76 -0.01", "Zr -2.94 -1.49 -0.47", "S -1.00 -2.42 1.20", "S -2.69 -3.78 -1.58"]}, "notes_on_the_results": {"doubts": ["The finer k-mesh moved r²SCAN+rVV10's barrier from 2.32 to 2.60 eV, so it probably depends on the cell's size too. On that mesh the guest leaves a band partly filled, which at this coverage costs an energy that a lone atom wouldn't pay."]}, "run_times": ["relaxation with r²SCAN+rVV10 in our DFT code (3 atoms): 7 s on 8 vCPUs (AMD EPYC).", "starting structures, relaxed by the learned potential PET-MAD-S 1.6 (48 atoms): 31 s on 4 vCPUs (AMD EPYC).", "r²SCAN+rVV10 relaxations in our DFT code, with searches for lower electronic states, 7 runs (48 to 49 atoms): 28 to 129 s each on 16 vCPUs (AMD EPYC).", "a search for resting places and paths, by the learned potential PET-MAD-S 1.6 (49 atoms): 387 s on 8 vCPUs (Intel Xeon).", "r²SCAN+rVV10 climbing elastic band in our DFT code, with a search for lower electronic states at its top (49 atoms): 342 s on 16 vCPUs (AMD EPYC).", "single points in our DFT code, with searches for lower electronic states, by r²SCAN+rVV10, rev-vdW-DF2, RPBE, 4 runs (1 to 49 atoms): 31 to 317 s each on 16 vCPUs (AMD EPYC).", "HSE06+rVV10 single point in our DFT code, started from r²SCAN+rVV10's, with searches for lower electronic states, 4 runs (1 to 49 atoms): 19 to 28 s each on one H200.", "single points in our DFT code, with searches for lower electronic states, by r²SCAN+rVV10 (48 atoms): 30 s on 16 vCPUs (AMD EPYC).", "r²SCAN+rVV10 relaxation of the solid metal in our DFT code (1 atoms): 8 s on 8 vCPUs (AMD EPYC)."]}